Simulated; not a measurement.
{"formula": "BaZrAs", "space_group": "P4/nmm", "property": "magnetic moments under pressure", "method": {"name": "r²SCAN+rVV10, from cells of slightly less and more volume with the shape and atoms relaxed, at 0 K", "program": "dft", "known_error": "In our tests of r²SCAN on three strongly magnetic metals, the net moment's fall with pressure was within 12% of the measured one in two of them, but three times too small in YFe₂, and in 29 crystals whose d ln m/d ln V was 1 or more, another meta-GGA found no magnetic order in half, and typically differed by a factor of two in the rest."}, "notes": ["Its molecules, chains or layers are only weakly bound to one another, so the modulus, and any slope per GPa, is rough."], "caution": "Some of these results are doubtful; see the notes after them.", "values": {"log_moment_slope_with_log_volume": null, "hydrostatic_bulk_modulus_GPa": 20.8}, "structure": {"origin_choice": 2, "cell": {"a": 4.274, "c": 10.691}, "sites": [["Ba", "2c", 0.25, 0.25, 0.3059], ["Zr", "2a", 0.75, 0.25, 0], ["As", "2c", 0.25, 0.25, 0.8284]], "relaxed_in": "r²SCAN+rVV10", "starting_structure": "a calculated one from the Alexandria database"}, "ground_state": {"method": "r²SCAN+rVV10", "program": "dft", "energy_above_hull_meV_per_atom": 117, "magnetic_order": "antiferromagnetic", "kind_of_order_is_decided_in_this_method": false}, "notes_on_the_results": {"notes": ["With 2% less and more volume (steps of 0.02 in ln V), and the shape and atoms relaxed, in the same magnetic order, the pressure changes by +0.43 and −0.40 GPa, which is a bulk modulus of 20.8 GPa. Each 1% of volume changes a by 0.12% and c by 0.76%.", "The integral of the spin density's size, which is 0.19 μB per atom, changes by −1.62% when squeezed and by +0.89% when stretched. Those make no single slope, as where the spin state changes. The squeezed side alone gives a d ln m/d ln V of 0.81 and the stretched side 0.45, and neither counts as a result.", "The remaining notes are on the crystal's structure and ground state.", "The magnetic order is undecided, since the lowest states are too close to rank with confidence. DFT often gives a metal weak moments that the real one lacks, so this one's may not be real."]}, "run_times": {"this_property": ["r²SCAN+rVV10 relaxation in a fixed cell, 9 runs (12 atoms, 216 k-points, spin-polarised): from 57 s (1 step) to 2.3 min (4 steps) on 16 vCPUs (Intel Xeon), summing to 14 min."]}}